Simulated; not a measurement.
{"formula": "ZnTiF6", "space_group": "R-3", "property": "point defect", "of": {"defect": "S on F's site"}, "method": {"name": "HSE06 supercell at one k-point, with the atoms held where r²SCAN left them after a search in PBEsol, and corrected for its size", "program": "VASP 6.6.1, with our DFT code for the band gap and the permittivities, and pydefect 0.10.1 for the correction"}, "notes": ["Charges from +3 to −1 were calculated, in a supercell of 64 atoms whose images lie 10.3 Å apart. There, at one mean-value k-point, away from Γ, VASP relaxed 16 defect structures with PBEsol, and then, with r²SCAN, the best at each charge that the defect held. A relaxation stops, often at its first step in the second functional, once it is predicted to gain under 4 meV more in the first or 8 meV in the second, and that gain is counted. One that runs out of steps may have up to 50 meV left. The size correction (after Kumagai and Oba) uses a static permittivity of 8.3 to 9.2 by axis.", "The remaining notes are on the crystal's structure and ground state.", "The gap of a halide in r²SCAN is typically 25 to 35% too narrow, by our tests."], "caution": "Some of these results are doubtful; see the notes after them.", "structure": {"cell": {"a": 5.147, "c": 13.513}, "sites": [["Zn", "3a", 0, 0, 0], ["Ti", "3b", 0, 0, 0.5], ["F", "18f", 0.0135, 0.4004, 0.2468]], "relaxed_in": "r²SCAN", "starting_structure": "a calculated one from the Materials Project"}, "values": {"host_band_gap_eV": 6.54, "stable_charges": [3, 1, 0, -1], "further_charges_may_be_stable": true, "transition_levels": [{"charges": "+3/+1", "above_valence_band_eV": 3.12, "below_conduction_band_eV": 3.42}, {"charges": "+1/0", "above_valence_band_eV": 3.72, "below_conduction_band_eV": 2.83}, {"charges": "0/-1", "above_valence_band_eV": 4.67, "below_conduction_band_eV": 1.87}]}, "ground_state": {"method": "r²SCAN", "program": "our DFT code", "energy_above_hull_meV_per_atom": 0, "magnetic_order": "none"}, "notes_on_the_results": {"notes": ["VASP then ran HSE06 on five of the defect's structures and on the perfect cell, with the atoms held. Those are the states that were stable in r²SCAN or might become so, and the hybrid hasn't tested any other charge. The valence-band top is the perfect cell's highest level, moved by r²SCAN's step from its k-point to the true top, and the gap of 6.5 eV is HSE06's by our DFT code.", "As the Fermi level rises through the gap, the defect's charge goes from +3 to +1, then 0, then −1. (+3/+1) lies 3.12 eV above the valence-band top and 3.42 eV below the conduction-band bottom. It takes more than one electron at once (negative U), and there the charge +2 lies 0.66 eV higher. (+1/0) lies 3.72 eV above the valence-band top and 2.83 eV below the conduction-band bottom. (0/−1) lies 4.67 eV above the valence-band top and 1.87 eV below the conduction-band bottom.", "Counting from the valence-band top, the study from r²SCAN's energies, in the same gap, has (+3/+1) at 2.97 eV; (+1/0) at 3.46 eV; (0/−1) at 4.67 eV.", "At a charge of −1, it has 1 Ti at 2.18 Å and 1 Zn at 2.21 Å, where F had 1 Ti at 1.87 Å and 1 Zn at 2.01 Å, and lies 0.7 Å off the site. At a charge of 0, with one unpaired electron and 83% of the atoms' spin on one S, it has 1 Zn at 2.27 Å and 1 Ti at 2.38 Å, where F had 1 Ti at 1.87 Å and 1 Zn at 2.01 Å, and lies 0.7 Å off the site. At a charge of +1, it has 1 F at 1.72 Å, where F had 1 Ti at 1.87 Å and 1 Zn at 2.01 Å (of which 1 Zn is now 2.32 Å away and 1 Ti is now 2.53 Å away), and lies 0.9 Å off the site, and one F atom has moved 0.8 Å towards the defect's site. At a charge of +3, it has 2 F at 1.61 Å, where F had 1 Ti at 1.87 Å and 1 Zn at 2.01 Å (of which 1 Zn is now 2.48 Å away and 1 Ti is now 3.75 Å away), and lies 1.5 Å off the site, and one Zn atom has moved 1.4 Å away from the defect's site.", "At a charge of +3, HSE06 leaves a force of 0.8 eV/Å, net of any in the perfect cell, on an atom, so that state might gain up to some tenths of an eV by relaxing.", "No charge more positive than +3 was calculated, though it may reach one, so a level may be missing. Only the nearest neighbours are listed, so longer bonds may be left out.", "HSE06 often makes so wide a gap too narrow, by a few tenths of an eV or, in the widest, by over 2 eV, so levels may lie further from one edge or both than is given, and one just inside the true gap may be missed.", "The remaining notes are on the crystal's structure and ground state.", "An estimate puts this formula's other structure higher. It rests on a stored DFT result in ABINIT's r²SCAN, shifted by a fit to the scale of our DFT code's r²SCAN. Only the shift depends on a structure that a learned potential relaxed."], "on_the_method": {"known_error": "Only two deep acceptors' levels were checked, which were 0.06 and 0.13 eV deeper than measured."}}, "run_times": {"this_property": ["Our DFT code, r²SCAN single point (8 atoms, 98 k-points): 4 s on 4 vCPUs (AMD EPYC).", "Our DFT code, HSE06 single point (8 atoms, 4×4×4 k-mesh): 8 s on 16 vCPUs (AMD EPYC).", "Our DFT code, r²SCAN single point with band energies (8 atoms, 6×6×6 k-mesh, bands at 4 k-points): 6 s on 4 vCPUs (Intel Xeon).", "Our DFT code, r²SCAN DFPT Γ-point phonons, permittivity and Born charges with their ground state (8 atoms, 98 k-points, further k-points of its own for the field's response): 15 s on 16 vCPUs (AMD EPYC).", "pydefect, finite-size charge corrections, 22 runs: 2 to 3 s each on 4 vCPUs, summing to 48 s.", "Its runs, timed or not, include those on the perfect crystal, and the semilocal search for the defect's structures."]}}